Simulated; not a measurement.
{"formula": "Nb2V3Mo6", "space_group": "C2/m", "property": "optical response and colour of a metal", "method": {"name": "r²SCAN", "program": "dft", "known_error": "In our tests on 21 metals, its reflectance near 633 nm missed the measured one by 4 percentage points in the median, but by 19 to 28 in copper, TiN and AuAl₂, and in an earlier test by 38 in VN."}, "notes": ["The spectrum is that of independent particles, without local fields or spin–orbit coupling. The free electrons' damping isn't calculated, but taken as 0.1 eV. The transitions between bands are smeared by 0.1 eV, and their lifetimes, which would smooth peaks and dips, are left out.", "A reflectance is a flat surface's at normal incidence, and the colour is that of its mirror reflection in daylight. They and ε are means over polarisations. The film is free-standing and has that mean ε, and the sunlight is AM1.5G. The sphere is far smaller than the wavelength, and a value for a range is a mean over photon energy.", "The lowest plasmon is taken as the first energy at which ε₁ rises through zero with an ε₂ under 2, or under 5 if that zero is sharp. The strongest peak of energy loss can lie far higher. Over 8 eV ε₁ often grazes zero, so the plasmon can be many eV wide, and another zero could have counted. Its energy hasn't been tested against measurement."], "structure": {"cell": {"a": 28.148, "b": 4.393, "c": 2.738, "beta": 93.75}, "sites": [["Nb", "4i", 0.4533, 0, 0.6349], ["V", "2a", 0, 0, 0], ["V", "4i", 0.1835, 0, 0.453], ["Mo", "4i", 0.0942, 0, 0.7275], ["Mo", "4i", 0.272, 0, 0.1807], ["Mo", "4i", 0.3603, 0, 0.9153]], "relaxed_in": "r²SCAN", "starting_structure": "a calculated one from the Alexandria database"}, "values": {"unscreened_plasma_energy_of_free_electrons_eV": 6.05, "least_unscreened_plasma_energy_over_polarisations_eV": 5.23, "polarisation_of_plasmon_and_onset": "in the direction in which the crystal conducts best", "lowest_plasmon_eV": 11.06, "interband_onset_eV": null, "reflectance_percent": {"450 nm": 57, "550 nm": 61, "633 nm": 61, "650 nm": 62}, "permittivity_at_633_nm": {"ε1": -3.3, "ε2": 29}, "interband_ε2": {"0.5 eV": 104, "0.75 eV": 61, "1 eV": 44, "1.25 eV": 38, "1.5 eV": 32, "2 eV": 28, "3 eV": 22, "5 eV": 17}, "plasmonic_quality_−ε1/ε2_at_633_nm": 0.12, "colour_CIELAB": {"L*": 82, "a*": -1, "b*": 3, "C*": 3}, "sunlight_absorbed_by_an_opaque_piece_percent": 32, "daylight_through_a_10_nm_film_percent": 15, "width_of_hyperbolic_range_eV": 0.0, "absorption_of_a_small_sphere_in_water_um2_per_um3": {"400 to 700 nm": 10, "700 to 1350 nm": 3.6}, "mean_interband_ε2_from_800_to_2500_nm": 51}, "ground_state": {"method": "r²SCAN", "program": "dft", "energy_above_hull_meV_per_atom": 60, "magnetic_order": "none"}, "notes_on_the_results": {"notes": ["The free electrons' plasma energy is 6.05 eV (7.1 nearly perpendicular to the ab plane, 5.7 along b and 5.2 at 4° from a). The plasmon is given for light polarised in the direction in which the crystal conducts best. That polarisation's ε₁ first rises through zero at 2.86 eV, but with an ε₂ of 23 that is too damped to count as a plasmon. The lowest zero that is sharp, or has little loss, is the plasmon at 11.06 eV.", "For light polarised in the direction in which the crystal conducts best, the ε₂ of the transitions between bands is already over 1 at 0.3 eV, the lowest energy that is looked at, so no onset is given. A clear window, in which it stays under 1 just above the plasmon, is looked for only where the plasmon lies under 5 eV.", "The absorption of a small sphere of it in water has no strong, clear peak between 0.5 and 5 eV, but rises to 25 μm² per μm³ by 5 eV. The sphere's plasmon needs ε₁ near −3.5 and a small ε₂.", "From 2.84 eV to 3.75 eV, ε₁ is negative for one polarisation and positive for another. But to count as hyperbolic it has to be larger in size than ε₂ in both, and no such range is 0.05 eV wide. Within that stretch it comes nearest at 3.55 eV, where ε is −1.5 + 24i perpendicular to the ab plane and 1.4 + 23i along a."]}, "run_times": {"this_property": ["r²SCAN single point with independent-particle optics (11 atoms, 360 k-points, 180-point k-mesh for the optics, 184 bands, k·p interpolation between the k-points): 85 s on 16 vCPUs (AMD EPYC)."]}}